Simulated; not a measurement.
{"formula": "K2SiO3", "space_group": "P2_1/c", "property": "relaxed structure and ground state", "method": {"name": "PBE", "program": "dft", "in_general": "The crystal is relaxed with density functional theory in a plane-wave PAW code, using PBE, a GGA functional, with spin. DFT starts from a learned potential's guess (PET-MAD or PET-OMat) where that lies near the starting structure, and from the starting structure too where the guess goes far. A few collinear magnetic orders are tried wherever a moment survives, and the relaxation keeps the starting symmetry unless such an order lowers it. All this is at 0 K, for perfectly ordered crystals, without zero-point energy, spin–orbit coupling, a Hubbard U or long-range dispersion forces."}, "structure": {"cell": {"a": 6.321, "b": 13.362, "c": 15.942, "beta": 108.23}, "sites": [["K", "4e", -0.0024, 0.0959, 0.418], ["K", "4e", 0.0888, 0.1346, 0.8644], ["K", "4e", 0.125, 0.6775, 0.2973], ["K", "4e", 0.2756, 0.5821, 0.5248], ["K", "4e", 0.3646, 0.5149, 0.7876], ["K", "4e", 0.4544, 0.6726, 0.9853], ["Si", "4e", 0.1543, 0.1411, 0.6418], ["Si", "4e", 0.2726, 0.139, 0.1112], ["Si", "4e", 0.4559, 0.2337, 0.2952], ["O", "4e", 0.0816, 0.6092, 0.8468], ["O", "4e", 0.1092, 0.0481, 0.1191], ["O", "4e", 0.1173, 0.2556, 0.5934], ["O", "4e", 0.2928, 0.7454, 0.6421], ["O", "4e", 0.2603, 0.0665, 0.5858], ["O", "4e", 0.2854, 0.1849, 0.3419], ["O", "4e", 0.3423, 0.159, 0.7436], ["O", "4e", 0.3996, 0.1264, 0.0383], ["O", "4e", 0.4674, 0.1584, 0.2109]], "relaxed_in": "PBE", "starting_structure": "a measured one from the Crystallography Open Database", "before_relaxation": {"space_group": "P2_1/c", "cell": {"a": 6.27, "b": 12.808, "c": 15.788, "beta": 107.47}, "sites": [["K", "4e", 0.0203, 0.1136, 0.4194], ["K", "4e", 0.1092, 0.1185, 0.8619], ["K", "4e", 0.1189, 0.6938, 0.3005], ["K", "4e", 0.2738, 0.5856, 0.5283], ["K", "4e", 0.3442, 0.5062, 0.7802], ["K", "4e", 0.4253, 0.645, 0.9961], ["Si", "4e", 0.1718, 0.1206, 0.6372], ["Si", "4e", 0.2729, 0.1506, 0.1034], ["Si", "4e", 0.467, 0.245, 0.2875], ["O", "4e", 0.0604, 0.5869, 0.8501], ["O", "4e", 0.1018, 0.0627, 0.1131], ["O", "4e", 0.1327, 0.2363, 0.5846], ["O", "4e", 0.28, 0.7324, 0.655], ["O", "4e", 0.2825, 0.0426, 0.5838], ["O", "4e", 0.3049, 0.1966, 0.3375], ["O", "4e", 0.3492, 0.1441, 0.7373], ["O", "4e", 0.3991, 0.1306, 0.0325], ["O", "4e", 0.4681, 0.1689, 0.2026]]}}, "values": {"volume_Å3_per_atom": 17.76, "density_g_per_cm3": 2.4, "formation_energy_eV_per_atom": -2.319, "band_gap_eV": 3.74, "least_direct_gap_eV": 3.74, "magnetic_order": "none"}, "measured": ["Measured at an unlisted temperature: a = 6.270 Å, b = 12.808 Å, c = 15.788 Å and β = 107.47° (Revue de Chimie Minerale 18, 593, 1981; COD 1530995). The relaxed volume is 5.8% larger. In the measured cell, the relaxed fractional coordinates put the farthest atom 0.45 Å from its measured place."], "notes_on_the_results": {"notes": ["Relaxed K₂SiO₃: space group P2_1/c, 72 atoms in the primitive cell, 17.76 Å³ per atom, 2.40 g/cm³", "Neighbours: K1 has 6 O at 2.70 to 3.41 Å and 2 Si at 3.36 and 3.44 Å [2 more O at 3.94 to 3.99 Å]. K2 has 6 O at 2.79 to 3.22 Å. K3 has 7 O at 2.63 to 3.38 Å and 2 Si at 3.32 Å [1 more O at 3.57 Å]. K4 has 6 O (5 at 2.62 to 2.88 and 1 at 3.39 Å), 1 Si at 3.26 Å and 1 K at 3.39 Å [1 more O at 3.87 Å]. K5 has 6 O at 2.60 to 2.90 Å. K6 has 5 O at 2.74 to 3.18 Å [1 more O at 3.50 Å]. Si1, Si2 and Si3 have 4 O at 1.61 to 1.70 Å [SiO₄ tetrahedron, angles 103 to 117°]. O1, O4 and O6 have 1 Si at 1.61 to 1.63 Å and 5 K at 2.60 to 3.22 Å. O2 has 1 Si at 1.62 Å and 5 K at 2.72 to 2.86 Å. O3 has 2 Si at 1.69 and 1.70 Å (133° apart) and 4 K (1 at 2.80 and 3 at 3.39 to 3.50 Å). O5 has 1 Si at 1.62 Å and 4 K (1 at 2.68, 2 at 2.70 and 1 at 2.80 Å). O7 and O9 have 2 Si at 1.70 Å (129 to 130° apart) and 2 K at 2.63 to 2.88 Å. O8 has 1 Si at 1.62 Å and 5 K (4 at 2.62 to 2.90 and 1 at 3.38 Å). The shortest Si–Si distance is 3.07 Å.", "DFT ends in this structure from a learned potential's guess, which lay near the starting structure.", "Formation energy: −2.319 eV per atom, from bcc K (space group Im-3m), Si (space group Fd-3m) and O₂ molecules.", "Magnetism: no moments survive from a start with parallel spins.", "Band gap (PBE): 3.74 eV, direct, at Γ. The valence bands are as high at the zone-boundary point k = (0, 0.5, 0.5), to within 0.01 eV. Here k is in the reciprocal axes of the conventional cell."]}, "run_times": {"this_calculation": ["The learned potential PET-MAD, first guess at the structure, which DFT may not use (72 atoms): 20 s on 4 vCPUs (AMD EPYC).", "PBE single point, 2 runs (72 atoms): 31 s (8 k-points, spin-polarised) and 66 s (45 k-points) on 16 vCPUs (Intel Xeon).", "PBE relaxation (72 atoms, 8 k-points, 9 steps): 2.3 min on 16 vCPUs (Intel Xeon).", "PBE single point with band energies, 2 runs (72 atoms, 8 k-points): 23 s (bands at 11 k-points) and 65 s (bands at 28 k-points) on 16 vCPUs (AMD EPYC).", "Together these used 87 vCPU-minutes."]}}